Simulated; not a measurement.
{"formula": "Ca3Ru", "space_group": "Pnma", "property": "electric field gradients and quadrupole couplings", "method": {"name": "r²SCAN", "program": "dft", "known_error": "In our tests on 74 crystals, 83 quadrupole couplings of various elements lay typically 10% from the measured ones, and within 25% four times in five, though small ones can be far off."}, "notes": ["The gradients are for atoms at rest. Vzz is the tensor's principal value of largest size. A coupling is the size of eQVzz/h, for the isotope's tabulated quadrupole moment Q (Stone, IAEA, INDC(NDS)-0833, 2021). A site's number counts its element's sites in the structure's order."], "caution": "Some of these results are doubtful; see the notes after them.", "structure": {"cell": {"a": 7.899, "b": 9.311, "c": 6.239}, "sites": [["Ca", "4c", 0.0393, 0.25, 0.1291], ["Ca", "8d", 0.1662, 0.0671, 0.649], ["Ru", "4c", 0.3709, 0.25, 0.9492]], "relaxed_in": "r²SCAN", "starting_structure": "a calculated one from the Alexandria database"}, "values": {"sites": {"Ca1": {"Vzz_1e21_V_per_m2": -2.31, "asymmetry": 0.91, "Vzz_axis": "at 23° to its shortest bond (to Ru)", "isotope": "43Ca", "quadrupole_coupling_size_MHz": 2.28, "highest_NQR_line_MHz": 0.445}, "Ca2": {"Vzz_1e21_V_per_m2": 2.56, "asymmetry": 0.42, "Vzz_axis": "at 87° to its shortest bond (to Ru)", "isotope": "43Ca", "quadrupole_coupling_size_MHz": 2.53, "highest_NQR_line_MHz": 0.532}, "Ru": {"Vzz_1e21_V_per_m2": -1.45, "asymmetry": 0.49, "isotope": "101Ru", "quadrupole_coupling_size_MHz": 16.1, "highest_NQR_line_MHz": 4.63}}}, "ground_state": {"method": "r²SCAN", "program": "dft", "energy_above_hull_meV_per_atom": 112, "magnetic_order": "none"}, "notes_on_the_results": {"notes": ["At Ru, a coarser mesh of k-points may change the gradient by up to a quarter, or by 0.04 × 10²¹ V/m² where it is small.", "Where the asymmetry is near 1, Vzz's sign and axis say little."]}, "run_times": {"this_property": ["r²SCAN single point with electric field gradients, 2 runs (16 atoms): 14 s (200 k-points) and 20 s (420 k-points) on 16 vCPUs (Intel Xeon)."]}}